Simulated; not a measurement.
{"formula": "SrCa3Zn8", "space_group": "P3m1", "property": "orbital make-up of the electronic states", "method": {"name": "r²SCAN, with Löwdin's projections of the states", "program": "our DFT code", "known_error": "In our tests on 61 crystals, our DFT code and VASP agreed within 0.05 eV on a centre and 1 point on a share nine times in ten, but another choice of orbitals often changes a share by 10 to 60% of itself, and typically moves a centre by 0.1 eV, or by 0.3 for an early metal's d and 0.7 for a metal's p."}, "notes": ["Our DFT code projects the states on free atoms' orbitals, made orthogonal by Löwdin's method, and our own script averages over energy, so counts and shares are approximate.", "A shell's centre is the mean energy of the middle 80% of its filled states, over all its element's atoms, and its marks are the means around their 10% and 90% points. Its count includes its share of the bonds, so a formally empty shell has one too.", "In our tests against measurement (in arXiv:1505.05245 and arXiv:2007.11150), r²SCAN put the d states of Zn and Cd 1.6 to 3.2 eV too high.", "Energies are from the Fermi level, and states are counted down to −17 eV. A shell may have gaps between its marks, so its centre is a mean and needn't be a level. Weight in a distant band can pull a mark far out, and the centre too.", "Densities of states are of both spins, and are converged to about 5%, except beside narrow peaks and in dips. Those at the Fermi level are averaged over about 0.1 eV, so beside a steep edge they take in its tail.", "The empty d shells of Sr and Ca are projected on for the shares, and not for the counts.", "The d shells of Sr and Ca are wide enough to take in part of the neighbours' states, so their weight at the Fermi level can be too high."], "caution": "Some of these results are doubtful; see the notes after them.", "structure": {"cell": {"a": 5.614, "c": 8.852}, "sites": [["Sr", "1a", 0, 0, 0], ["Ca", "1a", 0, 0, 0.3909], ["Ca", "1b", "1/3", "2/3", 0.4993], ["Ca", "1b", "1/3", "2/3", 0.8831], ["Zn", "1c", "2/3", "1/3", 0.4403], ["Zn", "1c", "2/3", "1/3", 0.9434], ["Zn", "3d", 0.5026, 0.4974, 0.1961], ["Zn", "3d", 0.828, 0.172, 0.6891]], "relaxed_in": "r²SCAN", "starting_structure": "a calculated one from the Alexandria database"}, "values": {"filled_shells": {"Zn 3d": {"electrons_per_atom": 10.0, "centre_eV": -7.31, "lower_mark_eV": -7.7, "upper_mark_eV": -7.0}}, "states_at_the_fermi_level_per_eV_per_atom": 0.43, "mean_states_per_eV_per_atom_in_ranges_from_the_fermi_level": {"−1.5 to 0 eV": 0.45, "−0.3 to 0 eV": 0.49, "0 to 0.3 eV": 0.38, "0 to 1.5 eV": 0.44}, "shares_at_the_fermi_level_percent": {"Ca 3d": 32, "Sr 4d": 13, "Zn 3d": 1, "the rest": 54}, "states_at_the_fermi_level_per_eV_per_atom_of_its_element": {"Sr 4d": 0.66, "Ca 3d": 0.54, "Zn 3d": 0.007}}, "ground_state": {"method": "r²SCAN", "program": "our DFT code", "energy_above_hull_meV_per_atom": 37, "magnetic_order": "none"}, "notes_on_the_results": {"notes": ["Within 1.5 eV of the Fermi level the density of states, per eV and atom and averaged over about 0.1 eV, is highest (0.58) at +1.30 eV. Within 1.5 eV of the Fermi level it is lowest (0.28) at the lower end of that range.", "The rest of the states lies in shells that aren't named, such as most elements' outer s, or in no orbital, as between the atoms. At the Fermi level it is so large that the named shells are a poor description. Most metals' empty p shells aren't projected on, so their neighbours' counts and shares take in part of that weight."]}, "run_times": {"this_property": ["Our DFT code, r²SCAN single point with density of states, 2 runs (12 atoms, 196 k-points, 1,568-point k-mesh for the density of states): 46 to 51 s each on 16 vCPUs (AMD EPYC).", "Of these, the runs added for the analysis of the shells (methods run: r²SCAN) used 14 vCPU-minutes.", "Of these, the runs added for the analysis of the Fermi level (methods run: r²SCAN) used 12 vCPU-minutes.", "A calculation may also rest on runs that weren't added for it."]}}